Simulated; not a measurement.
{"formula": "LaCu3Si", "space_group": "I4mm", "property": "electric field gradients and quadrupole couplings", "method": {"name": "r²SCAN", "program": "dft", "known_error": "In our tests on 74 crystals, 83 quadrupole couplings of various elements lay typically 10% from the measured ones, and within 25% four times in five, though small ones can be far off."}, "notes": ["The gradients are for atoms at rest. Vzz is the tensor's principal value of largest size. A coupling is the size of eQVzz/h, for the isotope's tabulated quadrupole moment Q (Stone, IAEA, INDC(NDS)-0833, 2021). A site's number counts its element's sites in the structure's order."], "caution": "Some of these results are doubtful; see the notes after them.", "structure": {"cell": {"a": 4.246, "c": 9.482}, "sites": [["La", "2a", 0, 0, 0], ["Cu", "2a", 0, 0, 0.382], ["Cu", "4b", 0, 0.5, 0.2435], ["Si", "2a", 0, 0, 0.6308]], "relaxed_in": "r²SCAN", "starting_structure": "a calculated one from the Alexandria database"}, "values": {"sites": {"La": {"Vzz_1e21_V_per_m2": 2.51, "asymmetry": 0.14, "isotope": "139La", "quadrupole_coupling_size_MHz": 12.5, "highest_NQR_line_MHz": 2.67}, "Cu1": {"Vzz_1e21_V_per_m2": -2.97, "asymmetry": 0.07, "Vzz_axis": "along c (towards a neighbouring Si)", "isotope": "63Cu", "quadrupole_coupling_size_MHz": 15.8, "highest_NQR_line_MHz": 7.9}, "Cu2": {"Vzz_1e21_V_per_m2": -2.35, "asymmetry": 1.0, "isotope": "63Cu", "quadrupole_coupling_size_MHz": 12.5, "highest_NQR_line_MHz": 7.2}, "Si": {"Vzz_1e21_V_per_m2": 1.46, "asymmetry": 0.01}}}, "ground_state": {"method": "r²SCAN", "program": "dft", "energy_above_hull_meV_per_atom": 55, "magnetic_order": "none"}, "notes_on_the_results": {"notes": ["By Löwdin's projections, Cu1's d orbitals hold 9.74 electrons, and dxy + dx²−y² − (dxz + dyz)/2 − dz² is +0.01, with z along the axis of Vzz; Cu2's d orbitals hold 9.72 electrons, and dxy + dx²−y² − (dxz + dyz)/2 − dz² is +0.04, with z along the axis of Vzz. These counts move charge from anions to cations, so they compare only between sites with like neighbours, and to about 0.03 electron. A positive imbalance makes Vzz more positive, but uneven p orbitals, which aren't counted, often outweigh it.", "At La and Si, a coarser mesh of k-points may change the gradient by up to a quarter, or by 0.04 × 10²¹ V/m² where it is small.", "Where the asymmetry is near 1, Vzz's sign and axis say little.", "The remaining notes are on the crystal's structure and ground state.", "The crystal's relaxation began in space group Fmm2 with 5 atoms in the primitive cell, and ended within 0.03 Å of the higher symmetry of space group I4mm."]}, "run_times": {"this_property": ["r²SCAN single point with electric field gradients (5 atoms, 4,800 k-points): 26 s on 16 vCPUs (AMD EPYC).", "r²SCAN single point with electric field gradients (5 atoms, 2,025 k-points): 37 s on 4 vCPUs (AMD EPYC).", "r²SCAN single point (5 atoms, 1,152 k-points): 33 s on 4 vCPUs (AMD EPYC).", "Together these used 12 vCPU-minutes."]}}